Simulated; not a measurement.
{"formula": "NaPuF4", "space_group": "P4/mmm", "property": "refractive index and optical absorption", "method": {"name": "r²SCAN by independent particles, moved to HSE06's gap, without excitons, local fields, phonons or spin–orbit coupling", "program": "dft", "known_error": "We have no test on magnets, and in our tests on 54 other crystals with direct gaps over 1.2 eV, it missed the refractive index measured below the gap by 3% on average."}, "notes": ["Spin–orbit coupling, which is left out, splits a partly filled f shell, and may change the gap and this spectrum markedly.", "The onsets share the error of HSE06's gap. We have no test on such magnets, and in our tests on four magnetic dioxides of actinides HSE06 missed the measured gap by 0.3 eV on average.", "The remaining notes are on the crystal's structure and ground state.", "A partly filled 5f shell has several states in r²SCAN, and a calculation can end in one that is up to 0.1 eV per atom above the lowest, with another gap and another ranking of the magnetic orders.", "r²SCAN puts the filled 5f levels of plutonium too high and the empty ones too low, so the real gap may be much wider than r²SCAN's, as it was by 1.5 to 2 eV in our tests of three dioxides.", "r²SCAN can choose the wrong magnetic order, or give one to a crystal that really has none."], "caution": "Some of these results are doubtful; see the notes after them.", "structure": {"cell": {"a": 3.946, "c": 5.547}, "sites": [["Na", "1a", 0, 0, 0], ["Pu", "1d", 0.5, 0.5, 0.5], ["F", "4i", 0, 0.5, 0.259]], "relaxed_in": "r²SCAN", "starting_structure": "a calculated one from the Alexandria database"}, "values": {"refractive_index_at_long_wavelengths": 1.52, "electronic_permittivity": 2.32, "refractive_index_at_589_nm": 1.53, "refractive_index_at_589_nm_by_polarisation": {"across c": 1.54, "along c": 1.52}, "birefringence_at_long_wavelengths": 0.024, "birefringence_at_589_nm": 0.028, "abbe_number": 63, "onset_of_direct_absorption_at_1_per_μm_eV": 4.19, "onset_above_band_gap_eV": 0.68, "onset_of_direct_absorption_at_10_per_μm_eV": 6.12, "direct_absorption_at_589_nm_per_μm": 0, "efficiency_of_an_ideal_solar_cell_0.5_μm_thick_by_direct_absorption_percent": 0.1}, "measured": ["Measured on NaPuF4 (phase not stated): refractive index 1.523 (least principal value).", "Measured on NaPuF4 (phase not stated): refractive index 1.552 (middle principal value)."], "ground_state": {"method": "r²SCAN", "program": "dft", "energy_above_hull_meV_per_atom": 10, "magnetic_order": "antiferromagnetic"}, "notes_on_the_results": {"notes": ["Every transition is moved up by 2.82 eV, which makes the least direct gap 3.62 eV, as in HSE06. The band gap in HSE06 is 3.51 eV, and without phonons nothing is absorbed between the two.", "The transition across r²SCAN's least direct gap is forbidden or nearly so: its Kane energy 2|p|²/m is under 0.01 eV. No transition at that point up to 3.0 eV higher has a mean Kane energy of 1 eV.", "Direct absorption that is under 1 per μm, but can still matter in a thick piece, begins at the least direct gap of 3.62 eV.", "Some polarisation reaches 1 per μm at 4.18 eV, but from 5.34 to 5.96 eV none does, and only at 6.05 eV do they all. By axis, it is first reached at 4.19 eV across c and 5.99 eV along c. In between, the strongest absorption falls back to 0.00 per μm, at 4.66 eV.", "Up to 11 eV, the mean ε₂, smoothed by 0.1 eV, has peaks of 0.29 at 4.3 eV and 0.60 at 6.6 eV.", "The shift exceeds the gap that it corrects, so the strength of the absorption near the edge is uncertain. Where that absorption is strong, the index is uncertain too, even at long wavelengths. In a magnet one shift for all transitions is crude, and those within an ion's own shell, which colour many such crystals, are missing. Its magnetic order, with its orbitals, has less symmetry than the given structure, and so adds to any difference between polarisations. Domains, or warmth, would average that part out. With Pu, spin–orbit coupling could lower the edge by anything from almost nothing to about 1.2 eV, and no value from this spectrum is corrected for that. If p, d or f levels of Pu form a band edge, spin–orbit coupling mixes them, which can brighten a weak or forbidden transition, though not one that parity forbids, and can shrink the spread between polarisations. r²SCAN misplaces the f levels of Pu, so the transitions from or to them are unreliable.", "The order of its spins splits polarisations that the given structure makes alike, so the spread of the onsets is unsure, and the birefringence may owe something to that order.", "A weaker band lies below the main absorption, and the onset at 1 per μm may be either's.", "The remaining notes are on the crystal's structure and ground state.", "The ground state's moments on plutonium are the spins alone, without the orbital moments that spin–orbit coupling brings. The real moments on plutonium, and their order, may be quite different, or they may vanish.", "In its magnetic order, a distortion strains the crystal by up to 1.0%, which is averaged out in the structure that is given."]}, "run_times": {"this_property": ["HSE06 single point with band energies, 2 runs (12 atoms, 54 k-points, bands at 6 k-points, spin-polarised): 3.1 to 3.4 min each on 16 vCPUs (Intel Xeon).", "PBEsol+U single point, 2 runs (12 atoms, 18 k-points, spin-polarised): 9 to 22 s each on 4 vCPUs (Intel Xeon).", "PBEsol+U search for the lowest filling of the orbitals (12 atoms, 18 k-points, spin-polarised, light settings): 40 s on 4 vCPUs (AMD EPYC).", "r²SCAN single point with independent-particle optics, 2 runs (12 atoms, 210 k-points, spin-polarised): 1.7 min (1 k-point for the optics, 41 empty bands) and 27 min (62 empty bands, k·p interpolation between the k-points) on 4 vCPUs (Intel Xeon).", "Together these used 3.7 vCPU-hours."]}}